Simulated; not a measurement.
{"formula": "Sr3Rh8B6", "space_group": "Fmmm", "property": "surface energy and work function", "of": {"face": "(0 1 0)", "terminations": ["Sr3Rh2, with 3 B at 1.64 Å beneath it as cut", "3 B, with 6 Rh at 0.85 Å beneath it as cut"]}, "method": {"name": "r²SCAN on a slab", "program": "dft", "known_error": "In our r²SCAN tests, work functions were 0.2 eV too low on average and up to 0.7 (37 faces of 16 crystals), and five elements' mean surface energies within 21% of measurement; compounds' are untested."}, "notes": ["The surface stress is rough: in our test on one face of a metal, it went from 0.8 to 1.9 N/m with the mesh and the thickness.", "The slab's two sides differ, so its energy and stress are their means, and any pair of numbers is in the order of the terminations.", "The slab is bare and stoichiometric. A learned potential (PET-OMat) chose its cut and starting positions, from which r²SCAN relaxed it, with its middle held. A reconstruction may have been missed, and no other thickness was tried."], "structure": {"cell": {"a": 5.578, "b": 9.961, "c": 17.099}, "sites": [["Sr", "4a", 0, 0, 0], ["Sr", "8i", 0, 0, 0.1833], ["Rh", "8f", 0.25, 0.25, 0.25], ["Rh", "8i", 0, 0, 0.4132], ["Rh", "16j", 0.25, 0.25, 0.0842], ["B", "8h", 0, 0.3358, 0], ["B", "16m", 0, 0.1655, 0.331]], "relaxed_in": "r²SCAN", "starting_structure": "a measured one from the Crystallography Open Database", "slab": {"atoms": 51, "thickness_A": 14.9, "surface_cell": {"a": 5.58, "b": 8.99, "gamma": 71.9}}}, "values": {"mean_surface_energy_J_per_m2": 1.7, "work_function_eV": [3.58, 5.36], "mean_tensile_surface_stress_averaged_over_directions_N_per_m": 0.9, "outer_atoms_move_out_from_slab_middle_A": [{"Sr": {"least": -0.14, "greatest": 0.13}, "Rh": -0.1}, {"B": {"least": -0.62, "greatest": -0.21}}]}, "ground_state": {"method": "r²SCAN", "program": "dft", "energy_above_hull_meV_per_atom": 0, "magnetic_order": "none"}, "notes_on_the_results": {"notes": ["The cut breaks 25.2 Sr–Rh (3.07 to 3.32 Å), 16.8 Sr–B (3.02 to 3.25 Å), 8.4 Rh–B (2.17 to 2.21 Å) and 8.4 Rh–Rh (2.85 Å) bonds per nm², besides 4.2 Sr–B (3.34 Å) contacts, for the two new faces together."]}, "run_times": {"this_property": ["The learned potential PET-OMat, first guess at the structure, which DFT may not use (17 atoms): 11 s on 4 vCPUs (AMD EPYC).", "The learned potential PET-OMat, screening and relaxations of candidate slabs, 4 runs: from 46 s (at most 184 atoms, 1 face) to 6.0 min (at most 112 atoms, 13 faces) on 16 vCPUs, summing to 9.5 min.", "r²SCAN relaxation in a fixed cell, 6 runs (cell with vacuum): from 60 s (34 atoms, 49 k-points, 6 steps) to 7.5 min (102 atoms, 20 k-points, 6 steps) on 16 vCPUs (AMD EPYC), summing to 19 min.", "r²SCAN single point, 11 runs: from 29 s (17 atoms, 800 k-points) to 6.7 min (102 atoms, 35 k-points, cell with vacuum) on 16 vCPUs (AMD EPYC), summing to 25 min.", "Together these used 14 vCPU-hours.", "These runs were for 6 cuts of its faces together."]}}